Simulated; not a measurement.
{"formula": "Ag2Cr2GeS6", "space_group": "C2/m", "property": "infrared spectrum", "method": {"name": "r²SCAN, from the harmonic vibrations at Γ and the Born charges, with those charges from Berry phases, and with the electronic permittivity in HSE06", "program": "dft", "known_error": "In our tests of r²SCAN on 200 measured infrared and Raman lines of 41 crystals, half of the frequencies were within 1.6% and nine in ten within 7%, soft ones worst, but no intensity was compared with a measurement; none of those tests was on a magnet."}, "notes": ["In our tests HSE06's electronic permittivity was 5% below the measured one in MnO, and 7 to 25% below PBEsol+U's in four oxides.", "By symmetry, the optical modes are 7Ag + 8Bg, seen in Raman spectra alone; and 6Au + 9Bu, seen in infrared spectra alone.", "Only a few kinds of bond are examined in naming a mode's motion, so it may also stretch others.", "The lines are at their harmonic, transverse frequencies. Stability away from Γ wasn't calculated. Intensities are areas, averaged over directions and for a mole of the formula as it's written. A relative one has the largest as 100, and is null where symmetry forbids the line. Brackets give the direction of the field that is absorbed. Only the main shares of the kinetic energy are given.", "The remaining notes are on the crystal's structure and ground state.", "r²SCAN can choose the wrong magnetic order, or give one to a crystal that really has none."], "caution": "Some of these results are doubtful; see the notes after them.", "values": {"infrared_active_lines": 15, "strongest_line_cm-1": 305, "its_intensity_km_per_mol": 651, "total_intensity_km_per_mol": 2527, "highest_polar_longitudinal_frequency_cm-1": 413, "lines": [{"frequency_cm-1": 24, "symmetry": "Bg", "relative_intensity": null, "raman_active": true, "kinetic_energy": "Ag 99%"}, {"frequency_cm-1": 38, "symmetry": "Ag", "relative_intensity": null, "raman_active": true, "kinetic_energy": "Ag 100%"}, {"frequency_cm-1": 46, "symmetry": "Bu (⊥ b)", "relative_intensity": 0, "raman_active": false, "kinetic_energy": "Ag 62%, S 17%"}, {"frequency_cm-1": 50, "symmetry": "Au (∥ b)", "relative_intensity": 0, "raman_active": false, "kinetic_energy": "Ag 63%, S 17%"}, {"frequency_cm-1": 123, "symmetry": "Bg", "relative_intensity": null, "raman_active": true, "kinetic_energy": "Ag 81%, S 16%"}, {"frequency_cm-1": 138, "symmetry": "Bu (⊥ b)", "relative_intensity": 4, "raman_active": false, "kinetic_energy": "Ge 64%, Cr 21%"}, {"frequency_cm-1": 163, "symmetry": "Bg", "relative_intensity": null, "raman_active": true, "kinetic_energy": "Cr 54%, S 44%"}, {"frequency_cm-1": 165, "symmetry": "Bu (⊥ b)", "relative_intensity": 14, "raman_active": false, "kinetic_energy": "Ge 31%, Ag 29%, S 28%"}, {"frequency_cm-1": 197, "symmetry": "Au (∥ b)", "relative_intensity": 31, "raman_active": false, "kinetic_energy": "Ge 63%, S 20%, Cr 17%"}, {"frequency_cm-1": 203, "symmetry": "Ag", "relative_intensity": null, "raman_active": true, "kinetic_energy": "Cr 62%, S 38%"}, {"frequency_cm-1": 214, "symmetry": "Bu (⊥ b)", "relative_intensity": 15, "raman_active": false, "kinetic_energy": "Ge 36%, Cr 24%, S 22%"}, {"frequency_cm-1": 237, "symmetry": "Bg", "relative_intensity": null, "raman_active": true, "kinetic_energy": "S 98%"}, {"frequency_cm-1": 239, "symmetry": "Ag", "relative_intensity": null, "raman_active": true, "kinetic_energy": "S 98%"}, {"frequency_cm-1": 252, "symmetry": "Bg", "relative_intensity": null, "raman_active": true, "kinetic_energy": "Cr 70%, S 28%"}, {"frequency_cm-1": 262, "symmetry": "Bu (⊥ b)", "relative_intensity": 3, "raman_active": false, "kinetic_energy": "S 84%, Ge 15%"}, {"frequency_cm-1": 272, "symmetry": "Ag", "relative_intensity": null, "raman_active": true, "kinetic_energy": "S 100%"}, {"frequency_cm-1": 279, "symmetry": "Au (∥ b)", "relative_intensity": 4, "raman_active": false, "kinetic_energy": "S 97%", "motion": "stretches Cr–S"}, {"frequency_cm-1": 287, "symmetry": "Bu (⊥ b)", "relative_intensity": 10, "raman_active": false, "kinetic_energy": "S 87%"}, {"frequency_cm-1": 289, "symmetry": "Bg", "relative_intensity": null, "raman_active": true, "kinetic_energy": "S 57%, Cr 43%", "motion": "stretches Cr–S"}, {"frequency_cm-1": 290, "symmetry": "Ag", "relative_intensity": null, "raman_active": true, "kinetic_energy": "S 100%"}, {"frequency_cm-1": 297, "symmetry": "Au (∥ b)", "relative_intensity": 85, "raman_active": false, "kinetic_energy": "S 75%"}, {"frequency_cm-1": 303, "symmetry": "Bg", "relative_intensity": null, "raman_active": true, "kinetic_energy": "S 76%, Cr 19%", "motion": "stretches Cr–S"}, {"frequency_cm-1": 305, "symmetry": "Bu (⊥ b)", "relative_intensity": 100, "raman_active": false, "kinetic_energy": "S 60%, Cr 28%"}, {"frequency_cm-1": 319, "symmetry": "Ag", "relative_intensity": null, "raman_active": true, "kinetic_energy": "S 64%, Cr 36%", "motion": "stretches Cr–S"}, {"frequency_cm-1": 326, "symmetry": "Au (∥ b)", "relative_intensity": 53, "raman_active": false, "kinetic_energy": "S 65%, Cr 35%", "motion": "stretches Cr–S"}, {"frequency_cm-1": 348, "symmetry": "Bu (⊥ b)", "relative_intensity": 40, "raman_active": false, "kinetic_energy": "S 56%, Cr 38%", "motion": "stretches Cr–S"}, {"frequency_cm-1": 353, "symmetry": "Au (∥ b)", "relative_intensity": 2, "raman_active": false, "kinetic_energy": "S 94%", "motion": "stretches Ag–S and Cr–S"}, {"frequency_cm-1": 379, "symmetry": "Bg", "relative_intensity": null, "raman_active": true, "kinetic_energy": "S 81%", "motion": "stretches Ag–S and Cr–S"}, {"frequency_cm-1": 385, "symmetry": "Ag", "relative_intensity": null, "raman_active": true, "kinetic_energy": "S 100%", "motion": "stretches Ag–S and Cr–S"}, {"frequency_cm-1": 405, "symmetry": "Bu (⊥ b)", "relative_intensity": 26, "raman_active": false, "kinetic_energy": "S 65%, Cr 26%", "motion": "stretches Cr–S and Ag–S"}]}, "structure": {"cell": {"a": 6.087, "b": 10.418, "c": 7.274, "beta": 98.67}, "sites": [["Ag", "4g", 0, 0.1601, 0], ["Cr", "4h", 0, 0.3409, 0.5], ["Ge", "2c", 0, 0, 0.5], ["S", "4i", 0.3583, 0, 0.6863], ["S", "8j", 0.1359, 0.1687, 0.3215]], "relaxed_in": "r²SCAN", "starting_structure": "a calculated one from the Alexandria database"}, "ground_state": {"method": "r²SCAN", "program": "dft", "energy_above_hull_meV_per_atom": 38, "magnetic_order": "antiferromagnetic"}, "notes_on_the_results": {"notes": ["The second strongest line, at 297 cm⁻¹, is 85% as strong as the strongest, so a small error could make them change places.", "The Born charges, as means over directions and each element's atoms, are 0.66 for Ag, 1.94 for Cr, 3.70 for Ge and −1.49 for S. A line's dipole needn't follow from the mean Born charges, since their principal values run from 0.46 to 1.00 for Ag, from 0.60 to 2.76 for Cr, from 1.70 to 4.80 for Ge and from −2.02 to −0.79 for S.", "The remaining notes are on the crystal's structure and ground state.", "Without a U, the gap in r²SCAN of a compound with moments on an open d shell can be several times too narrow."]}, "run_times": {"this_property": ["r²SCAN finite-difference Γ-point phonons with their ground state (22 atoms, 36 k-points, spin-polarised): 7.1 min on 16 vCPUs (AMD EPYC).", "r²SCAN single point with Berry-phase polarisation, 19 runs (22 atoms, 80 k-points, spin-polarised): 18 s to 2.4 min each on 16 vCPUs, summing to 15 min.", "HSE06 single point (22 atoms, 12 k-points, spin-polarised): 31 s on 16 vCPUs (AMD EPYC).", "HSE06 DFPT permittivity and Born charges with their ground state (22 atoms, 12 k-points, further k-points of its own for the field's response, spin-polarised): 27 min on 32 vCPUs (AMD EPYC).", "Together these used 21 vCPU-hours."]}}